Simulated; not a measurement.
{"formula": "CrIrO4", "space_group": "I4_1md", "property": "relaxed structure and formation energy", "method": {"name": "r²SCAN+U (U = 1 eV on Cr)", "program": "Our DFT code, and our DFT code for spin–orbit coupling, in r²SCAN's locally collinear form", "known_error": "On oxides and halides with a U in our tests, it missed measured formation enthalpies by 0.03 eV per atom and volumes by 1% on average. Its competing phases and elements may have used any of our builds. Put on one zero, their energies agreed within 0.13 meV per atom in nine of ten, but about one magnetic run in fifty ended in another state."}, "notes": ["A learned potential took the relaxation's first steps, and DFT finished it. No distortion of lower symmetry was looked for, except any that an order of spins or orbitals brings, so the crystal may be unstable against one.", "The values with spin–orbit coupling rest on a further run, with no atom moved and the spins started along c. All the others leave it out. In our tests on six compounds, our DFT code and VASP differed by 0.01 eV per atom on average in the coupling's effect on the formation energy.", "The hull is built from a list of measured and predicted phases of these elements, in the same method. Most of those were relaxed by a learned potential and then loosely by DFT, which in a few left the potential's cell as it was.", "The energies of the metals with a U, and of O₂, F₂ and Cl₂, each have a shift that is fitted to measured formation enthalpies.", "The states at the Fermi level are averaged over about 0.1 eV.", "A label such as O1 counts that element's sites, in the structure's order.", "The formation energy is relative to Cr's fitted energy, fcc Ir and O₂'s fitted energy.", "A non-collinear magnetic order, of which none was calculated, may be lower.", "The magnetic orders were compared without spin–orbit coupling, which is strong on Ir, and can change which is lowest.", "r²SCAN+U can choose the wrong magnetic order, or give one to a crystal that really has none."], "caution": "Some of these results are doubtful; see the notes after them.", "values": {"formation_energy_eV_per_atom": -1.588, "energy_above_hull_meV_per_atom": 0, "band_gap_eV": 0.0, "states_at_fermi_level_per_eV_per_atom": 0.33, "unenhanced_sommerfeld_coefficient_mJ_per_K2_per_mol_of_atoms": 0.79, "density_g_per_cm3": 8.37, "volume_Å3_per_atom": 10.19, "magnetic_order": "antiferromagnetic", "kind_of_order_is_decided_in_this_method": true, "net_moment_μB_per_formula_unit": 0.0, "formation_energy_with_spin_orbit_eV_per_atom": -1.605, "band_gap_with_spin_orbit_eV": 0.0, "states_at_fermi_level_with_spin_orbit_per_eV_per_atom": 0.39, "dimensions_of_bonding": 3, "is_polar": true, "nearest_neighbours_Å": {"Cr–O": 1.93, "Ir–O": 1.93}, "neighbours": {"Cr": "6 O (4 at 1.93 and 2 at 1.98 Å) [CrO₆ octahedron, angles 77 to 101°]", "Ir": "6 O (2 at 1.93, 2 at 1.96 and 2 at 1.99 Å) [IrO₆ octahedron, angles 77 to 102°]", "O1": "2 Cr at 1.93 Å and 1 Ir at 1.96 Å", "O2": "2 Ir at 1.93 and 1.99 Å and 1 Cr at 1.98 Å"}, "shortest_distances_of_other_pairs_Å": {"Cr–Ir": 3.0, "Cr–Cr": 3.51, "Ir–Ir": 3.51}, "lowest_mixture_of_other_formulas": [{"formula": "CrIr2O6", "space_group": "P4_2/mnm", "share_of_atoms": 0.75, "formation_energy_eV_per_atom": -1.424, "structure_is_from": "our own calculations"}, {"formula": "CrO2", "space_group": "P4_2/mnm", "share_of_atoms": 0.25, "formation_energy_eV_per_atom": -2.077, "structure_is_from": "the Materials Project"}], "energy_above_that_mixture_meV_per_atom": -1}, "structure": {"cell": {"a": 6.331, "c": 6.099}, "sites": [["Cr", "4a", 0, 0, 0], ["Ir", "4a", 0, 0, 0.4921], ["O", "8b", 0, 0.1956, 0.2426], ["O", "8b", 0, 0.1952, 0.7468]], "relaxed_in": "r²SCAN+U (U = 1 eV on Cr)", "before_relaxation": {"source": "a calculated one from the Alexandria database", "space_group": "I4_1md", "cell": {"a": 6.436, "c": 6.204}, "sites": [["Cr", "4a", 0, 0, 0], ["Ir", "4a", 0, 0, 0.4904], ["O", "8b", 0, 0.1944, 0.2444], ["O", "8b", 0, 0.1964, 0.7425]]}}, "notes_on_the_results": {"notes": ["Through its 6 O, Cr shares edges with 2 Ir, and corners with 4 Cr (Cr–O–Cr 131°) and 4 Ir. Through its 6 O, Ir shares edges with 2 Cr, and corners with 4 Cr and 4 Ir (Ir–O–Ir 128°).", "Another structure of this formula, one from the Materials Project in space group Cmmm, lies 3 meV per atom below the crystal, which counts as a tie, and has nearly the same volume.", "Occupations of the d shells' natural orbitals, out of 1 for each spin, with U = 1 eV on Cr: Cr, majority 0.98, 0.92, 0.85, 0.36, 0.32 and minority 0.27, 0.25, 0.13, 0.11, 0.07.", "The electrons with a U may settle in several states, and this is the lowest that a search found in this cell.", "The crystal comes out as a metal with its U, which suits insulators: a U favours moments, and an order of charges or orbitals that would open a gap can be missed.", "That build's U acts on slightly different orbitals, and its runs started from the ground state's moments, but not from its filling of the orbitals. With the coupling, single spins ended up to 25° from their starting order and axis, so its changes include that. Of the runs with and without the coupling, our DFT code warned, as it usually does for a metal with a U, that a state with another order of spins, orbitals or charges may be lower and have a gap.", "With spin–orbit coupling, Ir's spin density can point many ways within each atom, and r²SCAN has no unique form for that. The run with it takes the locally collinear form, which follows the spin's direction at each point. The gap and Ir's spin can depend strongly on that choice, and on the code. The projected form, which is our DFT code's default and takes only the spin along one axis, tends to give narrower gaps, and the multicollinear form wider ones. None is known to be the most accurate. We haven't tested this form's energies or densities of states against another code."]}, "run_times": {"relaxation_and_ground_state": ["The learned potential PET-OMat, first guess at the structure, which DFT may not use (12 atoms): 11 s on 4 vCPUs (AMD EPYC).", "Our DFT code, r²SCAN+U single point, 19 runs: from 7 s (12 atoms, 6×6×6 k-mesh, light settings) to 31 s (12 atoms, 72 k-points, spin-polarised) on 4 vCPUs (AMD EPYC), summing to 6.4 min.", "Our DFT code, r²SCAN+U single point, 8 runs (spin-polarised): from 13 s (24 atoms, 108 k-points, light settings) to 86 s (48 atoms, 192 k-points) on 16 vCPUs (AMD EPYC), summing to 4.7 min.", "Our DFT code, r²SCAN+U search for the lowest filling of the orbitals, 2 runs (spin-polarised, light settings): 15 s (12 atoms, 3×3×3 k-mesh) and 19 s (24 atoms, 16 k-points) on 4 vCPUs (AMD EPYC).", "Our DFT code, r²SCAN+U relaxation, 7 runs (spin-polarised): from 31 s (12 atoms, 7×7×7 k-mesh, 10 steps) to 1.9 min (48 atoms, 72 k-points, 6 steps) on 16 vCPUs (AMD EPYC), summing to 6.1 min.", "Our DFT code, r²SCAN+U single point, 3 runs (spin-polarised, light settings): from 28 s (24 atoms, 108 k-points) to 59 s (48 atoms, 64 k-points) on 16 vCPUs (AMD EPYC), summing to 2.0 min.", "Our DFT code, r²SCAN+U single point (12 atoms, 6×6×6 k-mesh, spin-polarised, light settings): 3.1 min on 4 vCPUs (AMD EPYC).", "Our DFT code, r²SCAN+U single point with band energies (24 atoms, 384 k-points, bands at 242 k-points, spin-polarised): 2.2 min on 16 vCPUs (AMD EPYC).", "Our DFT code, r²SCAN+U single point (24 atoms, 108 k-points, with the density of states on a finer mesh, spin-polarised): 14 min on 4 vCPUs (Intel Xeon).", "Our DFT code, r²SCAN+U+SOC single point (24 atoms, 108 k-points, with the density of states on a finer mesh): 8.1 min on 16 vCPUs (Intel Xeon).", "Together these used 7.8 vCPU-hours."]}}